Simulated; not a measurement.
{"material": "rutile TiO₂ with 1 Ba for Ti and 2 Ta for Ti in 16 formula units, in the lowest arrangement found, stress-free", "wanted": "its permittivity, soft modes and gap, as a capacitor's dielectric", "series": ["rutile TiO₂ with 1 Ba for Ti in 16 formula units, made neutral, in the lowest arrangement found, stress-free: what makes it neutral changes", "rutile TiO₂ with 1 M for Ti and 2 Ta for Ti in 16 formula units, in the lowest arrangement found, stress-free: M changes", "rutile TiO₂ with 1 Ba for Ti and 2 M for Ti in 16 formula units, in the lowest arrangement found, stress-free: M changes", "rutile TiO₂ with n times 1 Ba for Ti and 2 Ta for Ti, in the lowest arrangement found, stress-free: the share changes"], "method": "Plane-wave PAW DFT in VASP 6.6.1 (a patched build, r10), at 0 K and without spin, in a neutral periodic cell, Ti₁₃BaTa₂O₃₂. It has a cutoff of 600 eV, mostly the GW potentials, a correction for Pulay stress, and 8 k-points, moved a quarter of a step off Γ. The learned potential PET-MAD relaxed all 27 distinct arrangements of the added and missing atoms. It then searched for distortions from 201 shaken starts, and PBEsol relaxed its lowest 6 minima and went on from the lowest. The arrangements had two searches, of which the second and longer favoured symmetric ones, and replaced the first only if PBEsol put it 3 meV per formula unit lower. As the cell repeats, its added Ta and Ba atoms form endless rows of sites under 4.7 Å apart. Each functional relaxed the atoms and the lattice itself, and went on downhill wherever a vibration at Γ was unstable, alone or with a strain, whose stiffness was taken from the learned potential. So only distortions with this cell's period were tried. Force constants are by central differences: along all 141 directions in PBEsol, and along the soft and polar ones (27 in r²SCAN+rVV10 and 35 in the LDA) in the others, with PBEsol's between the rest. Optical permittivities and Born charges are by perturbation theory, which VASP doesn't have for meta-GGAs. So each permittivity that is labelled r²SCAN+rVV10 has that functional's structure and forces, but PBEsol's optical part and Born charges on that structure. For fields of 1 MV/cm, the atoms are relaxed at fixed strain under the field's forces on their zero-field Born charges, with the symmetry that the field leaves. Gaps are on a finer mesh through Γ. A hybrid's is for the r²SCAN+rVV10 structure, as PBEsol's gap there plus the hybrid's change from it on a coarse mesh. The dielectric-dependent hybrid is PBE0 with its share of exact exchange set to 1 over PBEsol's mean optical permittivity there.", "definitions": "Permittivities are relative and at fixed strain, for one domain with classical ions at 0 K, and have no part from moving walls, hopping defects or carriers. a, b and c are the conventional axes of the ideal rutile structure, as this cell deforms them. Where it shears them, values along a, b and c are along the three perpendicular directions that lie nearest to them. A mean is a third of the trace. A numerical range is for every force constant being 0.1 eV/Å² stiffer or softer, and a permittivity is given as over a value where a direction that carries a dipole is too flat to resolve. The permittivity between two fields is the change in electric displacement over the change in field, each applied to the relaxed cell. An axis's soft mode is the lowest transverse vibration that gives at least a tenth of the ions' permittivity along it, or else the one that gives most. Where several give about a tenth, a slight change in the forces can change which that is. A negative frequency is an imaginary one. A polar distortion is one that allows a polarisation which the ions on their ideal sites wouldn't, and may be only a dopant's off-centring. Shifts are from the nearest ideal sites, less the anions' mean shift. Their polarisation has no part from the electrons, and includes that of the atoms that move around a dopant or vacancy, which isn't ferroelectricity. Space groups hold within 0.012 Å, and coordinations are Hoppe's effective ones. A cell's framework is the bonds of the cations on Ti's sites, up to 1.3 times each one's mean length. The cell counts as its phase while it keeps most of the ideal framework's bonds, gains few others, and keeps roughly its shape, so it may be tilted, distorted, or rebuilt around a dopant.", "known_errors": ["Against measurements, where the first method is judged by marks that were set beforehand. In these checks alone, a cell with any polar distortion counts as having a 1/ε of 0, since none of the measured crystals is ferroelectric.", "1/ε of rutile, anatase, SnO₂ and GeO₂ at room temperature, in r²SCAN+rVV10, PBEsol and the LDA: 7 values are off by a mean 27%, 31% and 21%, or with signs −23%, −31% and −19% (mark 20%). That misses.", "1/ε of rutile, titanates and BaZrO₃ under 50 K, in r²SCAN+rVV10, PBEsol and the LDA: 6 values are off by a mean 32%, 49% and 31%, or with signs −27%, −49% and −2.7% (mark 20%). That misses.", "1/ε between undoped oxides or their axes, in r²SCAN+rVV10, PBEsol and the LDA: 20 changes are off by 23%, 24% and 26% of their mean size (mark 50%); the sign is right in 20, 20 and 20 of 20 (mark 80%). That passes. Scored again afterwards, with each polar cell's own permittivity: 20 changes are off by 24%, 26% and 26% of their mean size; the sign is right in 20, 19 and 20 of 20.", "1/ε with doping or alloying, in rutile, perovskites and MgO, where Al in rutile has only a sign, in r²SCAN+rVV10, PBEsol and the LDA: 7 changes are off by 132%, 122% and 136% of their mean size (mark 50%); the sign is right in 8, 5 and 7 of 10 (mark 80%). That misses. Scored again afterwards, with each polar cell's own permittivity: 7 changes are off by 62%, 72% and 63% of their mean size; the sign is right in 8, 6 and 7 of 10.", "SrTiO₃'s permittivity between ±1 MV/cm at room temperature, from a fit that is probably extrapolated, and which of two directions in rutile a field lowers more, in r²SCAN+rVV10, PBEsol and the LDA: 1 value is off by 39%, 54% and 17%, or with signs 39%, 54% and 17% (mark 30%); the sign is right in 1, 1 and 1 of 1 (mark 100%). That misses.", "Undoped oxides' soft modes at room temperature, in r²SCAN+rVV10, PBEsol and the LDA: 11 values are off by a mean 17%, 27% and 15%, or with signs −14%, −27% and −9% (mark 15%). That misses.", "Undoped oxides' lattice constants at room temperature, in r²SCAN+rVV10, PBEsol and the LDA: 12 values are off by a mean 0.2%, 0.3% and 1.2%, or with signs −0.2%, −0.3% and −1.2% (mark 0.5%). That passes.", "Undoped oxides' optical permittivity, which for the first method is PBEsol's on its structure, in r²SCAN+rVV10, PBEsol and the LDA: 7 values are off by a mean 15%, 16% and 15%, or with signs 15%, 16% and 15% (mark 10%). That misses.", "Undoped oxides' gaps, mostly optical ones, in HSE06, the dielectric-dependent hybrid, r²SCAN+rVV10, PBEsol and the LDA: 18 values are off by a mean 8%, 6%, 29%, 42% and 40%, or with signs −2.6%, 3.0%, −29%, −42% and −40% (mark 10%); 11 changes are off by 38%, 20%, 38%, 48% and 43% of their mean size (mark 50%); the sign is right in 10, 11, 10, 9 and 10 of 11 (mark 80%). That passes.", "Undoped rutile TiO₂ is much too soft here. Its permittivity in r²SCAN+rVV10 is about 270 along a and 440 along c, against a measured 90 and 167 at room temperature, and 115 and 251 at 4 K (Samara and Peercy). So it probably turns polar too readily with strain or dopants. In PBEsol even the stress-free crystal distorts, by its vibration at (½, ½, ¼), which the real one doesn't.", "A ferroelectric cell's permittivity is that of one frozen domain. So a dopant or strain that makes it more polar can lower it here, and yet raise it at room temperature, by bringing the Curie point nearer. No such permittivity has a check against measurements.", "A finer k-mesh moved a soft mode's force constant by up to 0.1 eV/Å² in rutile, anatase and SrTiO₃, which is about 3% of a permittivity of 100, and 30% of one of 1,000. Equivalent axes can differ by as much. Four cases were repeated whole on finer meshes, which moved their gaps by under 1%.", "In the first 63 repeats in Quantum ESPRESSO, with other potentials, PBEsol's 1/ε differed by a median 3%. Soft crystals differed more: KTaO₃'s permittivity was about 330 here and 2,500 there, and BaO's 109 and 75.", "A doped cell is one arrangement, and not an average over them. So the arrangement, and the cell's shape, can decide the sign of a change, and of a trend with the share.", "The learned potential slightly favours polar forms. Of the first 135 cells that were searched again from another seed, two ended lower, by 1 and 4 meV per formula unit. "], "doubts": ["Some of these results are doubtful; see the notes after them."], "static_permittivity_along_a_b_c": {"r²SCAN+rVV10": [99.8, 115, 172], "PBEsol": [116, 125, 163], "LDA": [93.4, 115, 223]}, "mean_static_permittivity": {"r²SCAN+rVV10": 129, "PBEsol": 135, "LDA": 144}, "principal_static_permittivities": {"r²SCAN+rVV10": [44.5, 159, 183], "PBEsol": [36.3, 169, 199], "LDA": [65.0, 138, 229]}, "optical_permittivity_along_a_b_c": {"PBEsol on the r²SCAN+rVV10 structure": [6.54, 6.62, 7.57], "PBEsol": [6.4, 6.44, 7.43], "LDA": [6.75, 6.86, 7.76]}, "along c (the most polarisable axis in PBEsol)": {"static_permittivity's_numerical_range": {"r²SCAN+rVV10": [160, 187], "PBEsol": [151, 179], "LDA": [203, 250]}, "permittivity_between_fields_of_±1_MV_per_cm": {"r²SCAN+rVV10": 182, "PBEsol": 154, "LDA": 225}, "polarisation_gained_in_each_field_uC_per_cm2": {"r²SCAN+rVV10": [14.06, 18.02], "PBEsol": [12.96, 14.17], "LDA": [16.09, 23.52]}, "energy_stored_in_each_field_J_per_cm3": {"r²SCAN+rVV10": [6.74, 9.76], "PBEsol": [6.16, 7.05], "LDA": [7.41, 11.76]}}, "soft_mode_along_a_b_c_per_cm": {"r²SCAN+rVV10": [87, 87, 63], "PBEsol": [71, 42, 60], "LDA": [90, 153, 57]}, "its_share_of_the_ions'_permittivity": {"r²SCAN+rVV10": [0.17, 0.16, 0.2], "PBEsol": [0.16, 0.11, 0.27], "LDA": [0.12, 0.37, 0.25]}, "the_cell's_lowest_and_highest_optical_vibration_per_cm": {"PBEsol": [42, 845]}, "gap_eV": {"r²SCAN+rVV10": 2.39, "PBEsol": 2.1, "LDA": 1.95, "HSE06": 3.58, "dielectric-dependent hybrid": 3.34}, "dielectric-dependent_hybrid's_share_of_exact_exchange": 0.145, "space_group": {"r²SCAN+rVV10": "P1, whose arrangement is itself polar", "PBEsol": "P1, whose arrangement is itself polar", "LDA": "P1, whose arrangement is itself polar"}, "a_b_c_A": {"r²SCAN+rVV10": [4.663, 4.694, 3.044], "PBEsol": [4.69, 4.71, 3.037], "LDA": [4.612, 4.653, 3.009]}, "angles_deg": {"r²SCAN+rVV10": [90.7, 89.4, 91.8], "PBEsol": [91.1, 89.0, 92.5], "LDA": [90.5, 89.7, 91.3]}, "volume_per_formula_unit_A3": {"r²SCAN+rVV10": 33.29, "PBEsol": 33.5, "LDA": 32.27}, "mean_polar_shift_of_Ti_along_a_b_c_A": {"r²SCAN+rVV10": [0.098, -0.08, 0.039], "PBEsol": [0.111, -0.111, 0.059], "LDA": [0.079, -0.054, 0.03]}, "polarisation_of_the_ions'_shifts_by_formal_charges_uC_per_cm2": {"r²SCAN+rVV10": 23.0, "PBEsol": 28.5, "LDA": 18.5}, "what_explains_them_in_r²SCAN+rVV10": {"by_element": {"Ti": {"mean_bond_A": 1.944, "shortest_bond_A": 1.79, "coordination": 5.4, "largest_shift_A": 0.42, "mean_PBEsol_born_charge_along_a_b_c_e": [5.72, 5.87, 6.93]}, "Ta": {"mean_bond_A": 1.979, "shortest_bond_A": 1.884, "coordination": 5.8, "largest_shift_A": 0.16, "mean_PBEsol_born_charge_along_a_b_c_e": [7.16, 7.07, 8.36]}, "Ba": {"mean_bond_A": 2.438, "shortest_bond_A": 2.372, "coordination": 6.2, "largest_shift_A": 0.31, "mean_PBEsol_born_charge_along_a_b_c_e": [2.85, 2.99, 3.41]}, "O": {"largest_shift_A": 0.61, "mean_PBEsol_born_charge_along_a_b_c_e": [-2.86, -2.92, -3.44]}}, "framework's_bonds": {"ideal": 96, "lost": 1, "new": 1}, "valence_edge": {"over_the_mean_potential_at_the_oxygen_cores_eV": 122.71, "elements'_shares": {"O": 0.97}}, "conduction_edge": {"over_the_mean_potential_at_the_oxygen_cores_eV": 125.1, "elements'_shares": {"Ti": 0.92, "O": 0.06}}}, "changes": {"from": "rutile TiO₂, stress-free", "1000 over the mean static permittivity": {"r²SCAN+rVV10": 4.6, "PBEsol": 5.3, "LDA": 2.9, "methods_agree_on_the_sign": "yes"}, "the permittivity between fields of ±1 MV/cm along the most polarisable axis": {"r²SCAN+rVV10": -122.0, "PBEsol": -261.0, "LDA": -47.0, "methods_agree_on_the_sign": "yes"}, "the gap, in eV": {"r²SCAN+rVV10": 0.18, "PBEsol": 0.23, "LDA": 0.11, "HSE06": 0.18, "dielectric-dependent hybrid": 0.34, "methods_agree_on_the_sign": "yes"}}, "second_code": {"method": "PBEsol in Quantum ESPRESSO 7.5, with PseudoDojo's norm-conserving potentials at 100 Ry, on VASP's PBEsol structure and k-points. It has its own optical permittivity, Born charges and forces, with the ions free only along VASP's responses to fields. A negative inverse means that this structure is unstable there.", "1000_over_each_principal_static_permittivity": {"VASP": [5.0, 5.9, 27.5], "Quantum ESPRESSO": [4.9, 5.9, 27.7]}, "mean_optical_permittivity": {"VASP": 6.76, "Quantum ESPRESSO": 6.68}, "its_pressure_less_VASP's_GPa": -0.6}, "r²SCAN+rVV10_structure": {"cell_A": [[4.617, 4.58, 6.08], [4.56, 4.657, -6.095], [-4.765, 4.807, -6.14]], "fractional_positions": {"Ti": "0.1297 0.3781 0.9857; 0.9994 0.0027 0.9891; 0.3656 0.1354 0.9878; 0.1183 0.8740 0.4912; 0.0001 0.4933 0.5014; 0.3593 0.6415 0.4718; 0.6159 0.3867 0.4789; 0.4905 0.0062 0.4515; 0.8579 0.1323 0.4785; 0.2529 0.7535 0.9854; 0.6228 0.8782 0.0164; 0.5020 0.5148 0.9912; 0.7549 0.7408 0.5004", "Ta": "0.2664 0.2284 0.5187; 0.7536 0.2547 0.9906", "Ba": "0.8829 0.6572 0.9836", "O": "0.0985 0.0891 0.5153; 0.2269 0.2689 0.7086; 0.4776 0.0193 0.7188; 0.0417 0.4493 0.3487; 0.1573 0.5674 0.0076; 0.2784 0.2174 0.3167; 0.1567 0.1431 0.0060; 0.3564 0.3422 0.0007; 0.5911 0.1082 0.0020; 0.0197 0.9501 0.8217; 0.2827 0.7270 0.8047; 0.1564 0.6475 0.5090; 0.3370 0.8515 0.4835; 0.5448 0.4829 0.8177; 0.2107 0.7680 0.1959; 0.4036 0.3991 0.5083; 0.5875 0.5981 0.4897; 0.7778 0.2286 0.8036; 0.4799 0.5228 0.2071; 0.6483 0.1494 0.4929; 0.8494 0.3356 0.5113; 0.7316 0.2808 0.2004; 0.9750 0.0299 0.2154; 0.6831 0.7920 0.6371; 0.9692 0.5261 0.6966; 0.5231 0.9784 0.2842; 0.3968 0.9035 0.0072; 0.7813 0.7130 0.3157; 0.6228 0.6653 0.0186; 0.8315 0.9002 0.0219; 0.9304 0.3675 0.0080; 0.9005 0.9003 0.5029"}}, "notes_on_the_results": {"doubts": ["The rutile cell is partly rebuilt, since its framework has 1 bond that the ideal phase lacks.", "In r²SCAN+rVV10, PBEsol and the LDA the cell is polar, so its permittivity may be a frozen ferroelectric's, and far from that at room temperature."]}, "run_times": ["a search with the learned potential PET-MAD, 3 runs (48 atoms): 249 to 348 s each on 16 vCPUs (AMD EPYC).", "a search with the learned potential PET-MAD, 3 runs (48 atoms): 306 to 662 s each on 32 vCPUs (AMD EPYC).", "PBEsol permittivity and Born charges by perturbation theory in Quantum ESPRESSO (48 atoms): 5,535 s on 32 vCPUs (Intel Xeon).", "PBEsol forces on displaced atoms in Quantum ESPRESSO, 3 runs (48 atoms): 1,065 to 1,821 s each on 32 vCPUs (AMD EPYC, Intel Xeon)."]}